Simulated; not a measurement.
{"formula": "NaZn2GaBr6", "space_group": "C2/c", "property": "orbital make-up of the electronic states", "method": {"name": "r²SCAN+rVV10, with Löwdin's projections of the states", "program": "our DFT code", "known_error": "In our tests on 61 crystals, our DFT code and VASP agreed within 0.05 eV on a centre and 1 point on a share nine times in ten, but another choice of orbitals often changes a share by 10 to 60% of itself, and typically moves a centre by 0.1 eV, or by 0.3 for an early metal's d and 0.7 for a metal's p."}, "notes": ["Our DFT code projects the states on free atoms' orbitals, made orthogonal by Löwdin's method, and our own script averages over energy, so counts and shares are approximate.", "A shell's centre is the mean energy of the middle 80% of its filled states, over all its element's atoms, and its marks are the means around their 10% and 90% points. Its count includes its share of the bonds, so a formally empty shell has one too.", "In our tests against measurement (in arXiv:1505.05245 and arXiv:2007.11150), r²SCAN put the d states of Zn and Cd 1.6 to 3.2 eV too high.", "Energies are from the valence-band top, and states are counted down to −17 eV. A shell may have gaps between its marks, so its centre is a mean and needn't be a level. Weight in a distant band can pull a mark far out, and the centre too.", "The shares of the highest filled and the lowest empty state are means over any states that are degenerate with them. Those within 0.3 eV can differ, since a flatter band nearby can outweigh that state.", "These states are calculated without spin–orbit coupling, which would split Br 4p.", "The remaining notes are on the crystal's structure and ground state.", "The gap of a halide in r²SCAN+rVV10 is typically 25 to 35% too narrow, by our tests."], "caution": "Some of these results are doubtful; see the notes after them.", "structure": {"cell": {"a": 13.573, "b": 12.906, "c": 6.916, "beta": 99.25}, "sites": [["Na", "4e", 0, 0.2238, 0.25], ["Zn", "8f", 0.1967, 0.0867, 0.7886], ["Ga", "4e", 0, 0.5981, 0.25], ["Br", "8f", 0.1258, 0.4042, 0.159], ["Br", "8f", 0.1278, 0.2368, 0.6238], ["Br", "8f", 0.137, 0.0705, 0.1058]], "relaxed_in": "r²SCAN+rVV10", "starting_structure": "a calculated one from the Alexandria database"}, "values": {"filled_shells": {"Zn 3d": {"electrons_per_atom": 10.0, "centre_eV": -6.73, "lower_mark_eV": -6.9, "upper_mark_eV": -6.1}, "Ga 4s": {"electrons_per_atom": 1.9, "centre_eV": -2.88, "lower_mark_eV": -5.5, "upper_mark_eV": -0.2}, "Ga 4p": {"electrons_per_atom": 0.9, "centre_eV": null, "lower_mark_eV": null, "upper_mark_eV": -2.0}, "Br 4p": {"electrons_per_atom": 5.6, "centre_eV": -2.64, "lower_mark_eV": -4.8, "upper_mark_eV": -1.5}}, "shares_within_0.3_eV_of_the_valence_band_top_percent": {"Br 4p": 56, "Ga 4s": 40, "Zn 3d": 1, "Ga 4p": 1, "the rest": 3}, "shares_within_0.3_eV_of_the_conduction_band_bottom_percent": {"Ga 4p": 34, "Br 4p": 14, "Ga 4s": 1, "the rest": 51}, "shares_of_the_highest_filled_state_percent": {"Br 4p": 58, "Ga 4s": 37, "Zn 3d": 1, "Ga 4p": 1, "the rest": 3}, "shares_of_the_lowest_empty_state_percent": {"Ga 4p": 40, "Br 4p": 12, "Ga 4s": 1, "the rest": 48}}, "ground_state": {"method": "r²SCAN+rVV10", "program": "our DFT code", "energy_above_hull_meV_per_atom": 71, "magnetic_order": "none"}, "notes_on_the_results": {"notes": ["Part of Ga 4p lies far down, among the s bands, which pull its lower mark down to −14.8 eV, and can pull its centre too, which comes out at −4.92 eV, so neither is given as a value.", "The rest of the states lies in shells that aren't named, such as most elements' outer s, or in no orbital, as between the atoms. At the conduction-band bottom it is so large that the named shells are a poor description. Most metals' empty p shells aren't projected on, so their neighbours' counts and shares take in part of that weight."]}, "run_times": {"this_property": ["Our DFT code, r²SCAN+rVV10 single point with density of states (20 atoms, 36 k-points, 288-point k-mesh for the density of states): 70 s on 16 vCPUs (Intel Xeon)."]}}